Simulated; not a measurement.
{"formula": "Na3UO4", "space_group": "P2/c", "property": "electric field gradients and quadrupole couplings", "method": {"name": "r²SCAN+U (U = 1 eV on uranium)", "program": "dft", "known_error": "In our tests on 74 crystals, none a known magnet or with a U, 83 quadrupole couplings lay typically 10% from the measured ones, but small ones can be far off, and in four salts with nearly degenerate d orbitals Fe's Mössbauer splittings were mostly 1.6 to 3 times too large."}, "notes": ["The gradients are for atoms at rest. Vzz is the tensor's principal value of largest size. A coupling is the size of eQVzz/h, for the isotope's tabulated quadrupole moment Q (Stone, IAEA, INDC(NDS)-0833, 2021). A site's number counts its element's sites in the structure's order.", "Spin–orbit coupling is left out, which can move the gradients at and beside U. In our tests it moved some heavy elements' by next to nothing, and Bi's in Bi₂Se₃ by over half.", "The gradients are those of the magnetic state, whose order, uneven filling of the orbitals or slight distortion can give a site a gradient or an asymmetry that the structure's symmetry forbids. Where it makes a site's atoms differ, the largest is given. An NQR line leaves out the hyperfine field of that order, which would split it.", "The remaining notes are on the crystal's structure and ground state.", "The ground state's moments on uranium are the spins alone, without the orbital moments that spin–orbit coupling brings. The real moments on uranium, and their order, may be quite different, or they may vanish.", "In our tests on UO₂, CeO₂ and CeF₃, the gap in r²SCAN+U was about 1 to 3 eV too narrow (against the measured gaps in Chen and Kaltsoyannis, J. Phys. Chem. C 126, 11426, 2022; Lukens et al., Chemical Science, 2023; and Itoh et al., Journal of Luminescence, 2009).", "With spin–orbit coupling a gap in r²SCAN+U is usually too narrow, so it needn't be nearer the real one than the gap without.", "r²SCAN+U can choose the wrong magnetic order, or give one to a crystal that really has none."], "caution": "Some of these results are doubtful; see the notes after them.", "values": {"sites": {"Na1": {"Vzz_1e21_V_per_m2": -1.28, "asymmetry": 0.08, "Vzz_axis": "towards a neighbouring O", "isotope": "23Na", "quadrupole_coupling_size_MHz": 3.21, "highest_NQR_line_MHz": 1.61}, "Na2": {"Vzz_1e21_V_per_m2": 1.23, "asymmetry": 0.81, "Vzz_axis": "towards a neighbouring O", "isotope": "23Na", "quadrupole_coupling_size_MHz": 3.1, "highest_NQR_line_MHz": 1.71}, "Na3": {"Vzz_1e21_V_per_m2": -0.72, "asymmetry": 0.61, "Vzz_axis": "along b", "isotope": "23Na", "quadrupole_coupling_size_MHz": 1.81, "highest_NQR_line_MHz": 0.959}, "U": {"Vzz_1e21_V_per_m2": null}, "O1": {"Vzz_1e21_V_per_m2": 1.1, "asymmetry": 0.66, "isotope": "17O", "quadrupole_coupling_size_MHz": 0.678, "highest_NQR_line_MHz": 0.19}, "O2": {"Vzz_1e21_V_per_m2": -1.25, "asymmetry": 0.5, "isotope": "17O", "quadrupole_coupling_size_MHz": 0.773, "highest_NQR_line_MHz": 0.222}}}, "structure": {"cell": {"a": 5.836, "b": 6.75, "c": 5.906, "beta": 110.49}, "sites": [["Na", "2e", 0, 0.0957, 0.25], ["Na", "2e", 0, 0.6327, 0.25], ["Na", "2f", 0.5, 0.8771, 0.25], ["U", "2f", 0.5, 0.3605, 0.25], ["O", "4g", 0.2689, 0.15, 0.0332], ["O", "4g", 0.2924, 0.4026, 0.5049]], "relaxed_in": "r²SCAN+U (U = 1 eV on uranium)", "starting_structure": "a calculated one from the Alexandria database"}, "ground_state": {"method": "r²SCAN+U", "program": "dft", "energy_above_hull_meV_per_atom": 6, "magnetic_order": "antiferromagnetic"}, "notes_on_the_results": {"notes": ["In 10²¹ V/m², Vzz comes out as +27.0 (asymmetry 0.66) at U. That isn't given as a value, since the f shell may be partly filled, and this calculation can't be relied on for which of its orbitals are filled.", "Where the asymmetry is near 1, Vzz's sign and axis say little.", "The remaining notes are on the crystal's structure and ground state.", "The crystal lies 6 meV per atom above another structure of this formula, one built by analogy with a form of Na₃NpO₄, in space group Fmmm.", "The electrons with a U may settle in several states, and this is the lowest that a search found in this cell."]}, "run_times": {"this_property": ["r²SCAN+U single point with electric field gradients (16 atoms, 192 k-points, spin-polarised): 51 s on 16 vCPUs (Intel Xeon)."]}}